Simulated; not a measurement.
{"formula": "In4As3P", "space_group": "P-43m", "property": "point defect", "of": {"defect": "P on As's site"}, "method": {"name": "r²SCAN+rVV10 supercell at one k-point, searched from several starting structures in PBEsol, corrected for its size, and set against HSE06's band edges, with the energies of the states that are stable or nearly so from a larger supercell of 96 atoms", "program": "VASP 6.6.1, with our DFT code for the band edges and the permittivity, and pydefect 0.10.1 for the correction", "known_error": "This sort of defect wasn't checked systematically, but donors' levels deeper than 0.1 eV were 0.4 eV from measured ones on average, and anion vacancies' 0.6 eV; formation energies were 0.5 eV off for Schottky and Frenkel pairs, nearly all in halides, and a like calculation of neutral oxygen vacancies was 0.8 eV off; those tests had no larger supercell."}, "notes": ["Charges from +2 to −2 were calculated, in a supercell of 48 atoms whose images lie 10.4 Å apart. There, at one mean-value k-point, away from Γ, VASP relaxed 18 defect structures with PBEsol, and then, with r²SCAN+rVV10, the best at each charge that the defect held. A relaxation stops, often at its first step in the second functional, once it is predicted to gain under 4 meV more in the first or 8 meV in the second, and that gain is counted. One that runs out of steps may have up to 50 meV left. The size correction (after Kumagai and Oba) uses a static permittivity of 13.9, from our DFT code's perturbation theory with r²SCAN. That functional gives this crystal a direct gap of only 0.37 eV, so the permittivity is a rough one, from a coarse k-mesh that avoids the points of high symmetry.", "An electron that might trap itself beside it wasn't sought. Only the nearest neighbours are listed, so longer bonds may be left out."], "caution": "Some of these results are doubtful; see the notes after them.", "values": {"host_band_gap_eV": 0.65, "stable_charges": [0], "transition_levels": [], "formation_energy_with_fermi_level_at_valence_band_top_eV": {"0": -0.01}, "formation_energy_with_fermi_level_in_mid_gap_eV": -0.01, "growth_for_these_energies": {"favours_the_defect": "most", "chemical_potentials_from_elements_at_0_K_eV": {"P": 0.0, "As": -0.02}, "in_equilibrium_with": ["solid InAs from the Materials Project", "solid InP from the Materials Project"]}}, "structure": {"cell": {"a": 6.032}, "sites": [["In", "4e", 0.246, 0.246, 0.246], ["As", "3c", 0, 0.5, 0.5], ["P", "1a", 0, 0, 0]], "relaxed_in": "r²SCAN+rVV10", "starting_structure": "an ordered model of a disordered alloy, made by putting other elements into a structure from the Materials Project or the Crystallography Open Database and relaxing it with the learned potential PET-OMat"}, "ground_state": {"method": "r²SCAN+rVV10", "program": "our DFT code", "energy_above_hull_meV_per_atom": 3, "magnetic_order": "none"}, "notes_on_the_results": {"notes": ["Aligned by the mean electrostatic potential, HSE06's valence-band top lies 0.16 eV below r²SCAN+rVV10's, and its conduction-band bottom 0.14 eV above r²SCAN+rVV10's, whose gap is 0.35 eV with the supercell's settings. Unless it is said below, a deep level stays put while those edges move, so its depth changes by that edge's shift.", "With r²SCAN+rVV10, VASP also relaxed the states that are stable or nearly so in a larger supercell, of 96 atoms whose images lie 14.8 Å apart, and corrected them likewise. That changed their energies by 0.00 eV at 0. The results include those changes, while the structures and any other state's energy are the first cell's. Counting from the valence-band top, the first cell alone gave no level in the gap.", "The defect is neutral at every Fermi level, with no level in the gap.", "At a charge of 0, it has 4 In at 2.57 Å, where As had 4 In at 2.63 Å.", "These energies put the crystal 3 meV per atom above its competing phases of other formulas, which is within the functional's error, so it is taken as level with them, which narrows the chemical potentials' range or fixes them.", "At a charge of +2 at least one starting structure didn't settle, or rearranged the whole cell, and is left out.", "With the Fermi level at the valence-band top, the formation energy is 2.12 eV at a charge of +2. By these runs that charge is never stable, and in a larger cell the defect may not keep it.", "When neutral it costs about nothing, so it mixes freely with the host.", "Another form of this crystal is 1 meV per atom lower, so this one may be unstable to a distortion that this supercell can't hold.", "The remaining notes are on the crystal's structure and ground state.", "In r²SCAN+rVV10, a gap as narrow as this crystal's is often half the real one, or less."]}, "run_times": {"this_property": ["Our DFT code, r²SCAN single point, 2 runs (8 atoms): 6 s (54 k-points) and 9 s (256 k-points) on 4 vCPUs (AMD EPYC).", "Our DFT code, r²SCAN single point with band energies, 4 runs (8 atoms, 5×5×5 k-mesh): from 6 s (bands at 2 k-points) to 11 s (bands at 4 k-points) on 4 vCPUs (AMD EPYC), summing to 37 s.", "Our DFT code, HSE06 single point with band energies (8 atoms, 5×5×5 k-mesh, bands at 2 k-points): 53 s on 16 vCPUs (AMD EPYC).", "Our DFT code, r²SCAN DFPT permittivity and Born charges with their ground state (8 atoms, 54 k-points): 2.2 min on 4 vCPUs (AMD EPYC).", "Our DFT code, r²SCAN DFPT Γ-point phonons with their ground state (8 atoms, 54 k-points): 11 min on 4 vCPUs (AMD EPYC).", "pydefect, finite-size charge corrections, 15 runs: 1 to 2 s each on 4 vCPUs (AMD EPYC), summing to 24 s.", "Its runs, timed or not, include those on the perfect crystal, and any on an element, but not those behind its hull of competing phases."]}}